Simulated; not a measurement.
{"material": "ZrIr₂ on Si(110)", "family": "metallic compounds on silicon and germanium", "design": {"semiconductor": "Si", "face": "(110)", "contact": "ZrIr2"}, "name": "ZrIr₂ on Si(110)", "semiconductor": "Si", "semiconductor_face": "(110)", "contact": "ZrIr2", "contact_structure": "relaxed from COD 1522490", "contact_space_group": "Fd-3m", "spin": "none, so any magnetic order is left out", "terminating_element": null, "segregated_element": null, "method": "Periodic cells of alternating semiconductor and contact, each with two interfaces and its own orientation of the contact, which takes the strain. The learned potential PET-MAD chose each cell's endings and arrangement. Our DFT code then relaxed all but the semiconductor's middle in r²SCAN (PAW, 480 eV). A barrier joins r²SCAN's Fermi level to the bulk's HSE06 band edges through the electrostatic potential in that middle, with spin–orbit coupling in the valence edge. It and the interface energy are means of the cell's two interfaces. The interface energy is against the bulk semiconductor and the strained contact, whose strain energy is the learned potential's, at the chemical potentials given, which are in the middle of any range that is left free, and against the pure element for any added atoms. That with no reservoir has each cell at the potentials that favour it least, of those that the two crystals allow. A relaxation has settled once its forces are under 0.12 eV/Å and the next step promises under 0.03 eV, or once they are under 0.35 eV/Å and two steps have gained under 0.03 eV.", "check_against_measurements": {"summary": "This method failed its comparison with measurements on such contacts. Against published barriers of 12 compound contacts on Si and Ge, half of them sputtered nitrides and most with one reading, it was 0.30 eV off (root mean square). The difference between two contacts was 0.36 eV off, which is worse than the 0.26 eV of predicting none, and had the right sign in only 7 of 18 pairs that differ by 0.2 eV or more. Three of the nitrides, including the worst miss, had an amorphous layer at the interface, which the calculation lacks, but it fails without them too. SiGe and interface energies are unchecked. So these values are this method's, and aren't known to be a real contact's.", "properties": {}}, "notes": ["every interface is clean and at 0 K; the search lets the outer 3 to 4 Å of each crystal mix, which for a reactive metal can take up most or all of the contact, as that may be only 11 Å thick", "the search is short and can miss the lowest arrangement, and the barriers have no image lowering or band bending", "the k-mesh is shifted to leave out the zone's centre, so states at a band's very edge aren't sampled; a negative barrier means that the Fermi level lies in the band, and its size is rough", "VASP supplied the band edges' small steps from the k-mesh to the true extrema, and the spin–orbit shift"], "caution": "Some of these results are doubtful; see the notes after them.", "electron_barrier_eV": 0.41, "hole_barrier_eV": 0.71, "hse06_band_gap_eV": 1.12, "interface_energy_J_per_m2": -0.05, "interface_energy_with_no_reservoir_J_per_m2": 0.19, "values_are": "means over the cells", "cells_without_a_result": 0, "barrier_standard_error_eV": 0.21, "barrier_standard_error_is": "from these cells' scatter", "chemical_potentials_against_the_elements_eV": {"Si": 0.0, "Zr": -1.12, "Ir": -0.56}, "cells": [{"contact_face": "(110)", "contact_strains_percent": [4.2, 4.2], "area_angstrom2": 41.8, "formula": "Ir20Si50Zr11", "electron_barrier_eV": 0.2, "hole_barrier_eV": 0.92, "interface_energy_J_per_m2": -0.22, "depth_of_the_deepest_atom_whose_bonding_differs_from_the_bulks_angstrom": 3.9, "k_mesh": [6, 4, 1], "largest_force_eV_per_angstrom": 0.109, "relaxation_settled": true, "thickest_mixed_layer_angstrom": 2.9, "contact_atoms": 31, "contact_atoms_over_3.6_angstrom_from_the_semiconductors": 13, "structure_from_the_learned_potential": {"lattice_angstrom": [[0.0, 5.44, 0.0], [-7.693, 0.0, 0.0], [0.634, 2.096, 35.231]], "species": ["Ir", "Zr", "Ir", "Zr", "Ir", "Ir", "Si", "Zr", "Si", "Ir", "Si", "Si", "Zr", "Ir", "Si", "Si", "Si", "Si", "Si", "Si", "Si", "Si", "Si", "Si", "Si", "Si", "Si", "Si", "Si", "Si", "Si", "Si", "Si", "Si", "Si", "Si", "Si", "Si", "Si", "Si", "Si", "Si", "Si", "Si", "Si", "Si", "Si", "Si", "Si", "Si", "Si", "Si", "Si", "Si", "Si", "Si", "Zr", "Ir", "Si", "Si", "Si", "Ir", "Si", "Ir", "Ir", "Zr", "Zr", "Ir", "Ir", "Ir", "Ir", "Zr", "Zr", "Ir", "Ir", "Ir", "Ir", "Zr", "Zr", "Ir", "Ir"], "cartesian_positions_angstrom": [[-3.029, 3.474, -14.356], [-7.947, 2.311, -14.247], [-3.214, 0.817, -13.893], [-6.09, 5.165, -13.911], [-1.281, 4.636, -12.632], [-5.015, 2.656, -12.544], [-3.627, 4.568, -12.225], [-2.126, 2.134, -11.552], [-7.184, 3.378, -11.704], [-7.166, 0.961, -11.412], [-4.678, 0.987, -10.965], [-1.114, 4.959, -10.292], [-5.204, 4.083, -9.981], [-7.907, 2.914, -9.357], [-3.011, 0.54, -9.238], [-6.492, 0.949, -9.104], [-3.673, 4.067, -7.74], [-7.348, 4.565, -7.828], [-2.079, 2.344, -7.974], [-5.831, 2.757, -7.636], [-5.751, 1.359, -5.745], [-1.947, 1.38, -5.802], [-3.829, -0.037, -5.781], [-0.025, 0.057, -5.733], [-3.846, 4.08, -3.846], [0.0, 4.08, -3.846], [-1.923, 2.72, -3.846], [-5.77, 2.72, -3.846], [-1.923, 1.36, -1.923], [-5.77, 1.36, -1.923], [0.0, 0.0, -1.923], [-3.846, 0.0, -1.923], [0.0, 4.08, 0.0], [-3.846, 4.08, 0.0], [-5.77, 2.72, 0.0], [-1.923, 2.72, 0.0], [-5.77, 1.36, 1.923], [-1.923, 1.36, 1.923], [-3.846, 0.0, 1.923], [0.0, 0.0, 1.923], [-3.846, 4.08, 3.846], [0.0, 4.08, 3.846], [-1.923, 2.72, 3.846], [-5.77, 2.72, 3.846], [-1.928, 1.335, 5.746], [-5.778, 1.353, 5.754], [-0.003, 0.001, 5.759], [-3.862, 0.002, 5.798], [-1.929, 2.719, 7.624], [-5.723, 2.714, 7.662], [-7.665, 4.076, 7.686], [-3.832, 4.091, 7.736], [-2.742, 1.733, 9.563], [-5.551, 1.296, 9.529], [-0.003, 0.039, 9.628], [-3.928, 5.036, 9.915], [-0.189, 2.756, 10.189], [-1.849, 0.134, 11.124], [-2.449, 3.084, 11.427], [-6.557, 4.672, 11.616], [-5.452, 2.191, 11.72], [-4.262, 4.25, 12.21], [-0.669, 1.602, 12.636], [-6.038, 0.593, 13.467], [-6.621, 3.282, 13.524], [-3.466, 1.683, 13.761], [-1.485, 4.428, 13.798], [-4.493, 4.216, 14.908], [-0.506, 1.511, 14.942], [-2.318, 3.14, 16.105], [-2.721, 0.449, 16.074], [-7.152, 4.596, 16.177], [-5.416, 1.885, 16.185], [-0.718, 1.45, 17.533], [-4.286, 4.316, 17.524], [-6.141, 0.521, 18.688], [-6.537, 3.228, 18.461], [-3.476, 1.614, 18.726], [-1.62, 4.354, 18.543], [-4.603, 4.141, 20.087], [-0.422, 1.87, 20.061]]}, "structure_relaxed_in_r2scan": {"lattice_angstrom": [[0.0, 5.44, 0.0], [-7.693, 0.0, 0.0], [0.652, 2.106, 35.227]], "species": ["Ir", "Zr", "Ir", "Zr", "Ir", "Ir", "Si", "Zr", "Si", "Ir", "Si", "Si", "Zr", "Ir", "Si", "Si", "Si", "Si", "Si", "Si", "Si", "Si", "Si", "Si", "Si", "Si", "Si", "Si", "Si", "Si", "Si", "Si", "Si", "Si", "Si", "Si", "Si", "Si", "Si", "Si", "Si", "Si", "Si", "Si", "Si", "Si", "Si", "Si", "Si", "Si", "Si", "Si", "Si", "Si", "Si", "Si", "Zr", "Ir", "Si", "Si", "Si", "Ir", "Si", "Ir", "Ir", "Zr", "Zr", "Ir", "Ir", "Ir", "Ir", "Zr", "Zr", "Ir", "Ir", "Ir", "Ir", "Zr", "Zr", "Ir", "Ir"], "cartesian_positions_angstrom": [[-3.044, 3.463, -14.371], [-7.941, 2.31, -14.232], [-3.204, 0.823, -13.897], [-6.1, 5.158, -13.894], [-1.279, 4.597, -12.642], [-5.052, 2.701, -12.54], [-3.631, 4.574, -12.255], [-2.121, 2.117, -11.606], [-7.189, 3.376, -11.675], [-7.183, 0.946, -11.406], [-4.702, 1.011, -10.996], [-1.141, 4.944, -10.311], [-5.207, 4.096, -9.98], [-7.928, 2.938, -9.32], [-3.06, 0.509, -9.247], [-6.495, 0.984, -9.126], [-3.657, 4.056, -7.728], [-7.314, 4.588, -7.844], [-2.09, 2.325, -7.991], [-5.844, 2.749, -7.659], [-5.744, 1.372, -5.749], [-1.948, 1.381, -5.808], [-3.826, -0.039, -5.781], [-0.016, 0.056, -5.735], [-3.846, 4.08, -3.846], [0.0, 4.08, -3.846], [-1.923, 2.72, -3.846], [-5.77, 2.72, -3.846], [-1.923, 1.36, -1.923], [-5.77, 1.36, -1.923], [0.0, 0.0, -1.923], [-3.846, 0.0, -1.923], [0.0, 4.08, 0.0], [-3.846, 4.08, 0.0], [-5.77, 2.72, 0.0], [-1.923, 2.72, 0.0], [-5.77, 1.36, 1.923], [-1.923, 1.36, 1.923], [-3.846, 0.0, 1.923], [0.0, 0.0, 1.923], [-3.846, 4.08, 3.846], [0.0, 4.08, 3.846], [-1.923, 2.72, 3.846], [-5.77, 2.72, 3.846], [-1.928, 1.347, 5.759], [-5.781, 1.36, 5.765], [-0.003, 0.006, 5.746], [-3.863, 0.001, 5.81], [-1.919, 2.706, 7.66], [-5.736, 2.712, 7.685], [-7.657, 4.129, 7.687], [-3.833, 4.074, 7.751], [-2.793, 1.734, 9.589], [-5.489, 1.289, 9.558], [0.012, 0.07, 9.614], [-3.956, 4.98, 9.952], [-0.154, 2.741, 10.127], [-1.867, 0.114, 11.067], [-2.402, 3.132, 11.415], [-6.544, 4.67, 11.582], [-5.456, 2.182, 11.731], [-4.262, 4.209, 12.226], [-0.654, 1.626, 12.595], [-6.05, 0.577, 13.463], [-6.631, 3.276, 13.506], [-3.463, 1.714, 13.763], [-1.479, 4.457, 13.806], [-4.48, 4.217, 14.929], [-0.558, 1.525, 14.912], [-2.29, 3.182, 16.088], [-2.752, 0.479, 16.078], [-7.137, 4.59, 16.162], [-5.414, 1.895, 16.174], [-0.724, 1.41, 17.522], [-4.26, 4.326, 17.531], [-6.161, 0.506, 18.688], [-6.521, 3.215, 18.434], [-3.487, 1.585, 18.735], [-1.6, 4.352, 18.533], [-4.599, 4.116, 20.061], [-0.404, 1.89, 20.03]]}}, {"contact_face": "(100)", "contact_strains_percent": [4.2, -1.8], "area_angstrom2": 83.7, "formula": "Ir53Si102Zr24", "electron_barrier_eV": 0.62, "hole_barrier_eV": 0.5, "interface_energy_J_per_m2": 0.12, "rough_electron_barriers_at_the_semiconductors_upper_and_lower_faces_from_the_field_in_its_middle_eV": [0.43, 0.8], "depth_of_the_deepest_atom_whose_bonding_differs_from_the_bulks_angstrom": 3.7, "k_mesh": [4, 4, 1], "largest_force_eV_per_angstrom": 0.079, "relaxation_settled": true, "thickest_mixed_layer_angstrom": 2.7, "contact_atoms": 77, "contact_atoms_over_3.6_angstrom_from_the_semiconductors": 43, "structure_from_the_learned_potential": {"lattice_angstrom": [[-7.693, 0.0, 0.0], [-3.846, -10.879, 0.0], [-1.968, -1.625, 38.706]], "species": ["Zr", "Zr", "Zr", "Ir", "Ir", "Ir", "Ir", "Ir", "Ir", "Zr", "Zr", "Zr", "Si", "Si", "Si", "Ir", "Ir", "Ir", "Si", "Ir", "Si", "Ir", "Si", "Si", "Si", "Ir", "Si", "Ir", "Si", "Si", "Si", "Si", "Si", "Si", "Si", "Si", "Si", "Si", "Si", "Si", "Si", "Si", "Si", "Si", "Si", "Si", "Si", "Si", "Si", "Si", "Si", "Si", "Si", "Si", "Si", "Si", "Si", "Si", "Si", "Si", "Si", "Si", "Si", "Si", "Si", "Si", "Si", "Si", "Si", "Si", "Si", "Si", "Si", "Si", "Si", "Si", "Si", "Si", "Si", "Si", "Si", "Si", "Si", "Si", "Si", "Si", "Si", "Si", "Si", "Si", "Si", "Si", "Si", "Si", "Si", "Si", "Si", "Si", "Si", "Si", "Si", "Si", "Si", "Si", "Si", "Si", "Si", "Si", "Si", "Si", "Si", "Si", "Si", "Si", "Ir", "Ir", "Si", "Si", "Si", "Ir", "Si", "Ir", "Si", "Si", "Si", "Zr", "Zr", "Zr", "Ir", "Ir", "Ir", "Ir", "Ir", "Ir", "Zr", "Zr", "Zr", "Ir", "Ir", "Ir", "Ir", "Ir", "Ir", "Zr", "Zr", "Zr", "Ir", "Ir", "Ir", "Ir", "Ir", "Ir", "Zr", "Zr", "Zr", "Ir", "Ir", "Ir", "Ir", "Ir", "Ir", "Zr", "Zr", "Zr", "Ir", "Ir", "Ir", "Ir", "Ir", "Ir", "Zr", "Zr", "Zr", "Ir", "Ir", "Ir", "Ir", "Ir", "Ir"], "cartesian_positions_angstrom": [[-3.533, -6.209, -15.417], [-7.415, -9.812, -15.421], [-7.454, -2.667, -15.207], [-6.309, -5.27, -14.53], [-2.594, -1.57, -14.643], [-10.246, -8.735, -14.536], [-8.231, -7.147, -14.167], [-4.283, -10.856, -14.234], [-4.435, -3.38, -14.014], [-5.633, -0.809, -13.602], [-5.331, -8.099, -13.576], [-1.696, -4.467, -13.48], [-4.565, -5.353, -12.85], [-2.443, 0.01, -12.901], [-7.2, -6.078, -12.41], [-8.096, -9.425, -12.632], [-1.012, -2.076, -12.4], [-2.746, -6.724, -12.194], [-10.504, -9.119, -12.26], [-6.529, -3.759, -12.032], [-3.344, -2.39, -12.207], [-4.538, -10.313, -11.424], [-4.467, -0.551, -11.214], [-6.751, -1.503, -11.097], [-6.316, -8.496, -11.127], [-5.397, -6.218, -10.856], [-8.84, -7.963, -10.754], [-8.193, -5.638, -10.279], [-1.836, -3.53, -10.238], [-3.095, -5.598, -10.04], [-6.274, -4.266, -9.736], [-11.189, -10.913, -9.354], [-5.669, -9.735, -9.306], [-7.664, -10.868, -9.106], [-5.719, -8.006, -7.736], [-9.443, -9.416, -9.063], [-7.708, -6.617, -7.975], [-3.759, -6.651, -7.854], [-1.924, -2.756, -7.885], [-5.877, -2.91, -7.73], [-7.711, -1.433, -7.559], [-3.922, -1.599, -7.536], [-9.572, -7.947, -7.373], [-9.608, -9.539, -5.688], [-5.784, -9.451, -5.812], [-5.778, -4.126, -5.744], [-1.882, -4.075, -5.862], [-7.678, -5.47, -5.846], [-3.824, -5.417, -5.819], [-3.84, -0.029, -5.757], [-0.028, 0.028, -5.73], [-7.693, -6.8, -3.846], [-3.846, -6.8, -3.846], [-3.846, -1.36, -3.846], [-7.693, -1.36, -3.846], [-5.77, -2.72, -3.846], [-1.923, -2.72, -3.846], [-5.77, -8.159, -3.846], [-9.616, -8.159, -3.846], [-5.77, -4.08, -1.923], [-1.923, -4.08, -1.923], [-5.77, -9.519, -1.923], [-9.616, -9.519, -1.923], [-3.846, 0.0, -1.923], [0.0, 0.0, -1.923], [-3.846, -5.44, -1.923], [-7.693, -5.44, -1.923], [-3.846, -1.36, 0.0], [-7.693, -1.36, 0.0], [-3.846, -6.8, 0.0], [-7.693, -6.8, 0.0], [-5.77, -8.159, 0.0], [-9.616, -8.159, 0.0], [-1.923, -2.72, 0.0], [-5.77, -2.72, 0.0], [-5.77, -9.519, 1.923], [-9.616, -9.519, 1.923], [-1.923, -4.08, 1.923], [-5.77, -4.08, 1.923], [-3.846, -5.44, 1.923], [-7.693, -5.44, 1.923], [0.0, 0.0, 1.923], [-3.846, 0.0, 1.923], [-3.846, -6.8, 3.846], [-7.693, -6.8, 3.846], [-7.693, -1.36, 3.846], [-3.846, -1.36, 3.846], [-1.923, -2.72, 3.846], [-5.77, -2.72, 3.846], [-9.616, -8.159, 3.846], [-5.77, -8.159, 3.846], [-1.947, -4.06, 5.806], [-5.763, -4.073, 5.781], [-9.606, -9.526, 5.785], [-5.78, -9.549, 5.733], [-0.003, -0.001, 5.762], [-3.838, -0.02, 5.802], [-7.706, -5.423, 5.789], [-3.856, -5.426, 5.705], [-3.935, -6.859, 7.526], [-5.66, -2.628, 7.647], [-7.657, -1.414, 7.648], [-7.694, -6.824, 7.69], [-5.827, -8.235, 7.656], [-9.669, -8.141, 7.71], [-1.932, -2.743, 7.792], [-3.808, -1.128, 7.936], [-3.726, -5.431, 9.309], [-5.87, -9.772, 9.452], [-9.658, -9.696, 9.463], [-1.722, -4.396, 9.578], [-0.15, -0.223, 9.612], [-7.304, -5.61, 9.676], [-6.196, -3.56, 9.717], [-3.856, -3.044, 9.744], [-3.983, -0.076, 10.068], [-4.677, -6.65, 10.961], [-7.246, -2.041, 11.237], [-7.249, -9.058, 11.373], [-10.476, -10.395, 11.561], [-4.57, -8.9, 11.638], [-6.957, -6.731, 11.706], [-4.51, -1.656, 11.781], [-8.639, -5.156, 11.856], [-2.73, -3.31, 11.84], [-1.709, -0.559, 12.436], [-5.54, -4.244, 12.556], [-9.552, -7.804, 12.61], [-8.32, -3.157, 13.01], [-8.17, -10.515, 13.06], [-4.439, -6.951, 13.235], [-6.262, -1.524, 13.453], [-2.667, -4.969, 13.529], [-6.254, -8.779, 13.576], [-3.629, -9.684, 14.351], [-7.476, -6.009, 14.411], [-3.582, -2.342, 14.407], [-8.648, -8.732, 14.972], [-0.904, -1.406, 14.96], [-4.898, -5.179, 15.08], [-6.803, -3.328, 15.294], [-6.765, -10.565, 15.379], [-2.826, -6.86, 15.376], [-5.556, -0.545, 16.096], [-5.557, -7.805, 16.146], [-1.71, -4.179, 16.155], [-4.462, -3.255, 16.785], [-4.411, -10.53, 16.838], [-8.214, -6.939, 16.866], [-6.401, -5.016, 17.292], [-2.432, -1.532, 17.172], [-10.167, -8.719, 17.201], [-7.462, -2.367, 17.948], [-7.493, -9.62, 17.918], [-3.66, -5.973, 17.946], [-8.731, -5.138, 18.724], [-4.786, -1.417, 18.588], [-4.816, -8.698, 18.652], [-2.969, -3.319, 18.999], [-10.582, -10.53, 19.037], [-6.726, -6.871, 19.091], [-1.7, -0.542, 19.725], [-9.415, -7.793, 19.74], [-5.542, -4.177, 19.817], [-8.358, -3.182, 20.442], [-8.237, -10.532, 20.456], [-4.366, -6.911, 20.5], [-2.551, -5.005, 20.965], [-6.251, -1.546, 20.806], [-6.311, -8.727, 20.874], [-3.55, -2.354, 21.622], [-3.613, -9.605, 21.498], [-7.538, -5.976, 21.588], [-4.908, -5.19, 22.414], [-0.788, -1.317, 22.31], [-8.656, -8.73, 22.336], [-6.835, -3.38, 22.619], [-6.743, -10.605, 22.651], [-2.877, -6.898, 22.73]]}, "structure_relaxed_in_r2scan": {"lattice_angstrom": [[-7.693, 0.0, 0.0], [-3.846, -10.879, 0.0], [-1.891, -1.592, 38.734]], "species": ["Zr", "Zr", "Zr", "Ir", "Ir", "Ir", "Ir", "Ir", "Ir", "Zr", "Zr", "Zr", "Si", "Si", "Si", "Ir", "Ir", "Ir", "Si", "Ir", "Si", "Ir", "Si", "Si", "Si", "Ir", "Si", "Ir", "Si", "Si", "Si", "Si", "Si", "Si", "Si", "Si", "Si", "Si", "Si", "Si", "Si", "Si", "Si", "Si", "Si", "Si", "Si", "Si", "Si", "Si", "Si", "Si", "Si", "Si", "Si", "Si", "Si", "Si", "Si", "Si", "Si", "Si", "Si", "Si", "Si", "Si", "Si", "Si", "Si", "Si", "Si", "Si", "Si", "Si", "Si", "Si", "Si", "Si", "Si", "Si", "Si", "Si", "Si", "Si", "Si", "Si", "Si", "Si", "Si", "Si", "Si", "Si", "Si", "Si", "Si", "Si", "Si", "Si", "Si", "Si", "Si", "Si", "Si", "Si", "Si", "Si", "Si", "Si", "Si", "Si", "Si", "Si", "Si", "Si", "Ir", "Ir", "Si", "Si", "Si", "Ir", "Si", "Ir", "Si", "Si", "Si", "Zr", "Zr", "Zr", "Ir", "Ir", "Ir", "Ir", "Ir", "Ir", "Zr", "Zr", "Zr", "Ir", "Ir", "Ir", "Ir", "Ir", "Ir", "Zr", "Zr", "Zr", "Ir", "Ir", "Ir", "Ir", "Ir", "Ir", "Zr", "Zr", "Zr", "Ir", "Ir", "Ir", "Ir", "Ir", "Ir", "Zr", "Zr", "Zr", "Ir", "Ir", "Ir", "Ir", "Ir", "Ir", "Zr", "Zr", "Zr", "Ir", "Ir", "Ir", "Ir", "Ir", "Ir"], "cartesian_positions_angstrom": [[-3.494, -6.245, -15.453], [-7.446, -9.902, -15.48], [-7.425, -2.673, -15.299], [-6.355, -5.295, -14.589], [-2.517, -1.695, -14.653], [-10.242, -8.759, -14.634], [-8.197, -7.235, -14.176], [-4.215, -10.877, -14.194], [-4.375, -3.518, -14.107], [-5.625, -0.912, -13.61], [-5.388, -8.146, -13.644], [-1.572, -4.552, -13.458], [-4.582, -5.459, -12.901], [-2.379, -0.102, -12.943], [-7.174, -6.157, -12.422], [-8.059, -9.558, -12.672], [-1.164, -2.164, -12.16], [-2.712, -6.755, -12.243], [-10.501, -9.174, -12.374], [-6.536, -3.775, -12.133], [-3.45, -2.45, -12.294], [-4.538, -10.316, -11.411], [-4.52, -0.622, -11.214], [-6.754, -1.596, -11.093], [-6.333, -8.489, -11.144], [-5.363, -6.212, -10.863], [-8.826, -8.035, -10.828], [-8.146, -5.694, -10.285], [-1.743, -3.592, -10.151], [-3.09, -5.57, -10.08], [-6.281, -4.24, -9.798], [-11.173, -10.951, -9.382], [-5.654, -9.717, -9.3], [-7.63, -10.901, -9.134], [-5.746, -7.992, -7.734], [-9.429, -9.447, -9.1], [-7.737, -6.631, -7.974], [-3.778, -6.65, -7.87], [-1.907, -2.78, -7.848], [-5.877, -2.917, -7.748], [-7.709, -1.427, -7.555], [-3.912, -1.613, -7.539], [-9.595, -7.976, -7.404], [-9.615, -9.54, -5.689], [-5.789, -9.446, -5.813], [-5.792, -4.134, -5.749], [-1.894, -4.09, -5.834], [-7.692, -5.491, -5.849], [-3.837, -5.428, -5.824], [-3.843, -0.029, -5.765], [-0.031, 0.034, -5.727], [-7.693, -6.8, -3.846], [-3.846, -6.8, -3.846], [-3.846, -1.36, -3.846], [-7.693, -1.36, -3.846], [-5.77, -2.72, -3.846], [-1.923, -2.72, -3.846], [-5.77, -8.159, -3.846], [-9.616, -8.159, -3.846], [-5.77, -4.08, -1.923], [-1.923, -4.08, -1.923], [-5.77, -9.519, -1.923], [-9.616, -9.519, -1.923], [-3.846, 0.0, -1.923], [0.0, 0.0, -1.923], [-3.846, -5.44, -1.923], [-7.693, -5.44, -1.923], [-3.846, -1.36, 0.0], [-7.693, -1.36, 0.0], [-3.846, -6.8, 0.0], [-7.693, -6.8, 0.0], [-5.77, -8.159, 0.0], [-9.616, -8.159, 0.0], [-1.923, -2.72, 0.0], [-5.77, -2.72, 0.0], [-5.77, -9.519, 1.923], [-9.616, -9.519, 1.923], [-1.923, -4.08, 1.923], [-5.77, -4.08, 1.923], [-3.846, -5.44, 1.923], [-7.693, -5.44, 1.923], [0.0, 0.0, 1.923], [-3.846, 0.0, 1.923], [-3.846, -6.8, 3.846], [-7.693, -6.8, 3.846], [-7.693, -1.36, 3.846], [-3.846, -1.36, 3.846], [-1.923, -2.72, 3.846], [-5.77, -2.72, 3.846], [-9.616, -8.159, 3.846], [-5.77, -8.159, 3.846], [-1.946, -4.057, 5.816], [-5.765, -4.068, 5.774], [-9.581, -9.51, 5.827], [-5.788, -9.539, 5.729], [-0.007, 0.039, 5.746], [-3.83, -0.035, 5.809], [-7.698, -5.417, 5.775], [-3.85, -5.428, 5.706], [-3.88, -6.854, 7.539], [-5.747, -2.566, 7.587], [-7.745, -1.356, 7.625], [-7.631, -6.793, 7.684], [-5.774, -8.232, 7.659], [-9.598, -8.122, 7.782], [-1.969, -2.748, 7.802], [-3.845, -1.156, 7.92], [-3.73, -5.432, 9.332], [-5.831, -9.731, 9.498], [-9.354, -9.3, 9.832], [-1.679, -4.474, 9.544], [-0.232, -0.333, 9.689], [-7.178, -5.538, 9.639], [-6.074, -3.501, 9.677], [-3.72, -3.041, 9.779], [-3.906, -0.122, 10.046], [-4.659, -6.757, 10.921], [-7.234, -2.108, 11.223], [-7.307, -9.01, 11.35], [-10.454, -10.513, 11.494], [-4.51, -8.959, 11.639], [-6.938, -6.693, 11.658], [-4.43, -1.683, 11.776], [-8.686, -5.191, 11.795], [-2.632, -3.316, 11.882], [-1.71, -0.624, 12.432], [-5.433, -4.312, 12.506], [-9.523, -7.825, 12.572], [-8.197, -3.263, 13.021], [-8.16, -10.526, 12.999], [-4.396, -6.984, 13.22], [-6.187, -1.576, 13.432], [-2.625, -4.995, 13.559], [-6.205, -8.808, 13.513], [-3.573, -9.722, 14.311], [-7.447, -6.017, 14.38], [-3.533, -2.364, 14.415], [-8.608, -8.769, 14.952], [-0.846, -1.457, 14.949], [-4.874, -5.223, 15.052], [-6.73, -3.367, 15.315], [-6.722, -10.602, 15.343], [-2.786, -6.92, 15.369], [-5.539, -0.586, 16.06], [-5.517, -7.853, 16.113], [-1.655, -4.221, 16.113], [-4.408, -3.296, 16.768], [-4.388, -10.56, 16.786], [-8.172, -6.987, 16.844], [-6.33, -5.1, 17.271], [-2.384, -1.567, 17.182], [-10.138, -8.766, 17.191], [-7.406, -2.427, 17.93], [-7.417, -9.708, 17.881], [-3.59, -6.032, 17.922], [-8.644, -5.158, 18.693], [-4.703, -1.477, 18.599], [-4.774, -8.778, 18.638], [-2.916, -3.394, 18.985], [-10.556, -10.633, 18.98], [-6.678, -6.958, 19.048], [-1.641, -0.593, 19.735], [-9.309, -7.86, 19.71], [-5.462, -4.252, 19.796], [-8.325, -3.231, 20.456], [-8.241, -10.551, 20.423], [-4.325, -6.962, 20.445], [-2.439, -5.115, 20.916], [-6.179, -1.604, 20.801], [-6.245, -8.777, 20.875], [-3.506, -2.407, 21.62], [-3.532, -9.623, 21.494], [-7.492, -6.048, 21.596], [-4.795, -5.185, 22.322], [-0.684, -1.394, 22.319], [-8.554, -8.783, 22.336], [-6.749, -3.457, 22.586], [-6.691, -10.717, 22.591], [-2.826, -6.987, 22.669]]}}], "notes_on_the_results": {"notes": ["in all of its cells the two crystals have mixed, so the interface isn't abrupt: the barrier there is that of the mixed layer found, and not of the contact's own crystal and face, and the interface energy includes the heat of that reaction, as far as this thin cell and short search let it go", "the search could add or remove atoms at the chemical potentials given, as if from a reservoir, and the interface energy includes what that gained; had the two crystals been their only source, with pure elements left over, the same cells would give 0.19 J/m², or less if those elements reacted in turn"]}, "run_times": ["structure search with the learned potential PET-MAD, 3 runs (81 to 179 atoms): 335 to 1,204 s each on 16 vCPUs (AMD EPYC, Intel Xeon).", "r²SCAN relaxation in our DFT code, 2 runs (81 to 179 atoms): 135 to 722 s each on 16 vCPUs (Intel Xeon).", "r²SCAN single point in our DFT code (81 atoms): 182 s on 16 vCPUs (AMD EPYC).", "r²SCAN single point in our DFT code (179 atoms): 349 s on 16 vCPUs (AMD EPYC)."]}